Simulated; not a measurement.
{"formula": "LaAuTe2", "space_group": "Pm", "property": "electric field gradients and quadrupole couplings", "method": {"name": "r²SCAN+rVV10", "program": "dft", "known_error": "These runs use's own PAW data, which differ from the ground state's."}, "notes": ["The gradients are for atoms at rest. Vzz is the tensor's principal value of largest size. A coupling is the size of eQVzz/h, for the isotope's tabulated quadrupole moment Q (Stone, IAEA, INDC(NDS)-0833, 2021). A site's number counts its element's sites in the structure's order.", "Spin–orbit coupling is left out, which can move the gradients at and beside Au and Te. In our tests it moved some heavy elements' by next to nothing, and Bi's in Bi₂Se₃ by over half.", "The remaining notes are on the crystal's structure and ground state.", "Without spin–orbit coupling, a narrow gap in r²SCAN+rVV10 of a compound of Sb, Te, Hg or Tl can be too wide as well as too narrow."], "values": {"sites": {"La": {"Vzz_1e21_V_per_m2": -2.15, "asymmetry": 0.09, "isotope": "139La", "quadrupole_coupling_size_MHz": 10.7, "highest_NQR_line_MHz": 2.29}, "Au": {"Vzz_1e21_V_per_m2": 50.7, "asymmetry": 0.16, "Vzz_axis": "along a", "isotope": "197Au", "quadrupole_coupling_size_MHz": 670, "highest_NQR_line_MHz": 336}, "Te1": {"Vzz_1e21_V_per_m2": -31.7, "asymmetry": 0.75}, "Te2": {"Vzz_1e21_V_per_m2": 25.1, "asymmetry": 0.06}}}, "structure": {"cell": {"a": 4.2, "b": 4.582, "c": 6.6, "beta": 107.2}, "sites": [["La", "1a", 0, 0, 0], ["Au", "1b", 0.404, 0.5, 0.7695], ["Te", "1a", 0.2533, 0, 0.5608], ["Te", "1b", 0.5957, 0.5, 0.1953]], "relaxed_in": "r²SCAN+rVV10", "starting_structure": "a calculated one from the Alexandria database"}, "ground_state": {"method": "r²SCAN+rVV10", "program": "dft", "energy_above_hull_meV_per_atom": 129, "magnetic_order": "none"}, "notes_on_the_results": {"notes": ["By Löwdin's projections in the DFT code, Au's d orbitals hold 9.68 electrons, and dxy + dx²−y² − (dxz + dyz)/2 − dz² is −0.02, with z along the axis of Vzz. These counts move charge from anions to cations, so they compare only between sites with like neighbours, and to about 0.03 electron. A positive imbalance makes Vzz more positive, but uneven p orbitals, which aren't counted, often outweigh it.", "The gradient at Au is less sure than the known error says. Those of linear gold(I) were 11 to 38% too small, and those of square-planar gold(III) up to 1.9 mm/s off, most of all where the measured one is near zero.", "The remaining notes are on the crystal's structure and ground state.", "Another structure of this formula, one from OQMD in space group Pbcm, lies 104 meV per atom below the crystal."]}, "run_times": {"this_property": ["r²SCAN+rVV10 single point with electric field gradients (4 atoms, 324 k-points): 51 s on 4 vCPUs (Intel Xeon).", "r²SCAN+rVV10 single point (4 atoms, 324 k-points): 20 s on 4 vCPUs (AMD EPYC).", "Together these used 4.7 vCPU-minutes."]}}